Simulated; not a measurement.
{"formula": "In2Te5", "space_group": "I4/m", "property": "infrared spectrum", "method": {"name": "r²SCAN+rVV10, from the harmonic vibrations at Γ and the Born charges, with the response to a field in r²SCAN", "program": "dft", "known_error": "In our tests of r²SCAN on 200 measured infrared and Raman lines of 41 crystals, half of the frequencies were within 1.6% and nine in ten within 7%, soft ones worst, but no intensity was compared with a measurement."}, "notes": ["By symmetry, the optical modes are 2Ag + 3Bg + 2Eg, seen in Raman spectra alone; 2Au + 3Eu, seen in infrared spectra alone; and Bu, seen in neither.", "Only a few kinds of bond are examined in naming a mode's motion, so it may also stretch others.", "The lines are at their harmonic, transverse frequencies. Stability away from Γ wasn't calculated. Intensities are areas, averaged over directions and for a mole of the formula as it's written. A relative one has the largest as 100, and is null where symmetry forbids the line. Brackets give the direction of the field that is absorbed. Only the main shares of the kinetic energy are given.", "The values leave out spin–orbit coupling.", "The remaining notes are on the crystal's structure and ground state.", "The gap in r²SCAN+rVV10 is typically 20 to 30% too narrow, by our tests."], "structure": {"cell": {"a": 8.105, "c": 7.352}, "sites": [["In", "4d", 0, 0.5, 0.25], ["Te", "2a", 0, 0, 0], ["Te", "8h", 0.1947, 0.3201, 0]], "relaxed_in": "r²SCAN+rVV10", "starting_structure": "a calculated one from the Alexandria database"}, "values": {"infrared_active_lines": 5, "strongest_line_cm-1": 98, "its_intensity_km_per_mol": 958, "total_intensity_km_per_mol": 1615, "highest_polar_longitudinal_frequency_cm-1": 175, "lines": [{"frequency_cm-1": 45, "symmetry": "Eg", "relative_intensity": null, "raman_active": true, "kinetic_energy": "In 54%, Te 46%"}, {"frequency_cm-1": 62, "symmetry": "Eu (⊥ c)", "relative_intensity": 0, "raman_active": false, "kinetic_energy": "Te 76%, In 24%"}, {"frequency_cm-1": 83, "symmetry": "Au (∥ c)", "relative_intensity": 3, "raman_active": false, "kinetic_energy": "Te 89%"}, {"frequency_cm-1": 84, "symmetry": "Bg", "relative_intensity": null, "raman_active": true, "kinetic_energy": "Te 72%, In 28%"}, {"frequency_cm-1": 97, "symmetry": "Ag", "relative_intensity": null, "raman_active": true, "kinetic_energy": "Te 100%"}, {"frequency_cm-1": 98, "symmetry": "Eu (⊥ c)", "relative_intensity": 100, "raman_active": false, "kinetic_energy": "Te 98%"}, {"frequency_cm-1": 103, "symmetry": "Bg", "relative_intensity": null, "raman_active": true, "kinetic_energy": "Te 85%, In 15%"}, {"frequency_cm-1": 109, "symmetry": "Bu", "relative_intensity": null, "raman_active": false, "kinetic_energy": "Te 100%"}, {"frequency_cm-1": 130, "symmetry": "Ag", "relative_intensity": null, "raman_active": true, "kinetic_energy": "Te 100%"}, {"frequency_cm-1": 143, "symmetry": "Eg", "relative_intensity": null, "raman_active": true, "kinetic_energy": "Te 54%, In 46%", "motion": "stretches In–Te"}, {"frequency_cm-1": 156, "symmetry": "Au (∥ c)", "relative_intensity": 30, "raman_active": false, "kinetic_energy": "In 63%, Te 37%", "motion": "stretches In–Te"}, {"frequency_cm-1": 161, "symmetry": "Eu (⊥ c)", "relative_intensity": 35, "raman_active": false, "kinetic_energy": "Te 53%, In 47%", "motion": "stretches In–Te"}, {"frequency_cm-1": 194, "symmetry": "Bg", "relative_intensity": null, "raman_active": true, "kinetic_energy": "In 57%, Te 43%", "motion": "stretches In–Te"}]}, "ground_state": {"method": "r²SCAN+rVV10", "program": "dft", "energy_above_hull_meV_per_atom": 0, "magnetic_order": "none"}, "notes_on_the_results": {"notes": ["The Born charges, as means over directions and each element's atoms, are 3.10 for In and −1.24 for Te. A line's dipole needn't follow from the mean Born charges, since their principal values run from −3.86 to 5.30 for Te."]}, "run_times": {"this_property": ["r²SCAN+rVV10 finite-difference Γ-point phonons with their ground state (7 atoms, 96 k-points): 31 s on 16 vCPUs (AMD EPYC).", "r²SCAN DFPT permittivity and Born charges with their ground state (7 atoms, 96 k-points, 7×7×7 k-mesh for the density and further k-points of its own for the field's response): 46 s on 16 vCPUs (AMD EPYC).", "Together these used 21 vCPU-minutes."]}}